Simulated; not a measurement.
{"formula": "BaGeO3", "space_group": "P2_12_12_1", "property": "point defect", "of": {"defect": "As on Ge's site"}, "method": {"name": "r²SCAN supercell at one k-point, searched from several starting structures in PBEsol, relaxed in VASP, given its energies by single points in our DFT code, corrected for its size, and set against HSE06's band edges", "program": "VASP 6.6.1 for the supercells' structures, with our DFT code for their energies, our DFT code for the band edges and the permittivity, and pydefect 0.10.1 for the correction", "known_error": "Twenty donors' levels were 0.15 eV from measured ones on average, but the seven deeper than 0.1 eV were 0.4 off and the worst 1.4; formation energies were 0.5 eV off for Schottky and Frenkel pairs, nearly all in halides, and a like calculation of neutral oxygen vacancies was 0.8 eV off. All those tests but the oxygen vacancies' had VASP's energies for the supercells, and not our DFT code's. The cells weren't relaxed again in our DFT code, which would usually change the energies only slightly."}, "notes": ["Charges from +1 to −1 were calculated, in a supercell of 80 atoms whose images lie 10.9 Å apart. There, at one mean-value k-point, away from Γ, VASP relaxed nine defect structures with PBEsol, and then, with r²SCAN, the best at each charge that the defect held. A relaxation stops, often at its first step in the second functional, once it is predicted to gain under 4 meV more in the first or 8 meV in the second, and that gain is counted. One that runs out of steps may have up to 50 meV left. The size correction (after Kumagai and Oba) uses a static permittivity of 10.2 to 11.7 by axis.", "The remaining notes are on the crystal's structure and ground state.", "A real form can lie above another if it is made at high pressure or temperature. DFT can also misrank two forms, as r²SCAN puts rutile above anatase, and hcp Co above bcc.", "The gap in r²SCAN is typically 20 to 30% too narrow, by our tests."], "caution": "Some of these results are doubtful; see the notes after them.", "structure": {"cell": {"a": 4.625, "b": 5.735, "c": 12.875}, "sites": [["Ba", "4a", 0.2237, 0.1828, 0.3606], ["Ge", "4a", 0.1742, 0.8074, 0.5762], ["O", "4a", 0.2099, 0.2865, 0.9492], ["O", "4a", 0.2368, 0.1026, 0.5884], ["O", "4a", 0.2443, 0.6156, 0.6757]], "relaxed_in": "r²SCAN", "starting_structure": "a calculated one from the Materials Project"}, "values": {"host_band_gap_eV": 5.49, "stable_charges": [1, -1], "transition_levels": [{"charges": "+1/-1", "above_valence_band_eV": 3.83, "below_conduction_band_eV": 1.66}], "formation_energy_with_fermi_level_at_valence_band_top_eV": {"+1": -2.38, "0": 2.01, "-1": 5.28}, "formation_energy_with_fermi_level_in_mid_gap_eV": 0.37, "growth_for_these_energies": {"favours_the_defect": "most", "chemical_potentials_from_elements_at_0_K_eV": {"As": 0.0, "Ge": -0.67}, "in_equilibrium_with": ["elemental As", "solid BaGe₄O₉ from the Materials Project", "solid Ba₃(AsO₄)₂ from the Materials Project"]}}, "ground_state": {"method": "r²SCAN", "program": "our DFT code", "energy_above_hull_meV_per_atom": 15, "magnetic_order": "none"}, "notes_on_the_results": {"notes": ["Aligned by the mean electrostatic potential, HSE06's valence-band top lies 0.80 eV below r²SCAN's, and its conduction-band bottom 0.34 eV above r²SCAN's, whose gap is 4.35 eV with the supercell's settings. Unless it is said below, a deep level stays put while those edges move, so its depth changes by that edge's shift.", "The formation energies and levels are from single points in our DFT code with r²SCAN, at the same k-point, on the structures that VASP relaxed: the perfect cell's and the defect's at charges of +1, 0 and −1. The elements' energies are our DFT code's too, as the chemical potentials are. The structures, the spins and the orbitals that decide which states count are VASP's. So are r²SCAN's own gap and band edges above.", "The level (+1/−1) takes more than one electron at once (negative U), and there the charge 0 lies 0.56 eV higher.", "At a charge of +1, it has 4 O at 1.67 to 1.75 Å, where Ge had 4 O at 1.72 to 1.81 Å. At a charge of −1, it has 3 O at 1.75 to 1.91 Å, where Ge had 4 O at 1.72 to 1.81 Å (of which 1 O is now 2.86 Å away), and lies 0.4 Å off the site, and 3 O atoms have moved 0.7 to 0.9 Å off their sites.", "O₂ is taken as no richer than at 1000 K and 1 bar, and all else is at 0 K. With the Fermi level less than 2.38 eV above the valence-band top, or less than 0.21 eV below the conduction-band bottom, its energy is below zero, so it would form until it had pushed the Fermi level back.", "Only the nearest neighbours are listed, so longer bonds may be left out. HSE06 often makes so wide a gap too narrow, by a few tenths of an eV or, in the widest, by over 2 eV, so levels may lie further from one edge or both than is given, and one just inside the true gap may be missed. The edges' error also passes into the formation energies of charged states, and of those with a shallow or localised carrier.", "The remaining notes are on the crystal's structure and ground state.", "The crystal lies 15 meV per atom above another structure of this formula, one from OQMD in space group C2/c."]}, "run_times": {"this_property": ["Our DFT code, r²SCAN single point, 5 runs: from 19 s (20 atoms, 24 k-points) to 53 s (80 atoms, 1 k-point) on 4 vCPUs (Intel Xeon), summing to 2.8 min.", "Our DFT code, HSE06 single point with band energies (20 atoms, 18 k-points, bands at 2 k-points): 2.7 min on 16 vCPUs (Intel Xeon).", "Our DFT code, r²SCAN single point with band energies (20 atoms, 64 k-points, bands at 4 k-points): 25 s on 4 vCPUs (Intel Xeon 6975P-C).", "Our DFT code, r²SCAN DFPT Γ-point phonons, permittivity and Born charges with their ground state (20 atoms, 24 k-points, further k-points of its own for the field's response): 7.3 min on 4 vCPUs (Intel Xeon Platinum 8259CL).", "pydefect, finite-size charge corrections, 8 runs: 2 to 3 s each on 4 vCPUs (AMD EPYC), summing to 21 s.", "Its runs, timed or not, include those on the perfect crystal, and any on an element, but not those behind its hull of competing phases."]}}